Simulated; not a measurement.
{"property": "core-level binding energies and their shifts (XPS)", "surface": "hydroxylated α-Al₂O₃(0001), with 15.3 bridging OH per nm²", "species": "Ta(NMe2)5 (pentakis(dimethylamido)tantalum), adsorbed whole. No atom of it is within bonding distance of the surface, and it has no ordinary hydrogen bond.", "structure_from": "r²SCAN+rVV10 in our DFT code relaxed it, after a search with a learned potential. It's the lowest structure found in which the adsorbate stays whole, and its reactions, which may lead lower, weren't searched for. In that functional it lies at -0.90 eV from the clean slab and the free adsorbate.", "series": ["Core levels after adsorption of compounds of Ta on hydroxylated α-Al₂O₃(0001), with 15.3 bridging OH per nm², changing the ligands", "Core levels after adsorption of Ta(NMe2)5 on hydroxylated crystalline oxides, changing the oxide", "Core levels after adsorption of Ta(NMe2)5 on the metals, nitrides and oxides that meet in selective deposition, changing the surface", "Core levels after adsorption of Ta(NMe2)5 on α-Al₂O₃(0001), changing how the surface is ended"], "slab": "The slab was cut from the bulk crystal, with 4 Al–O₃–Al layers, of which the lowest is held. Each outer Al was replaced by three H. Its back is bare and relaxed. Here its cell has 49 Al, 84 O, 51 H, Ta, 10 C and 5 N in all, on 1.37 nm², which makes 0.73 of the added species per nm².", "definition": "A binding energy is the energy that takes one electron out of that atom's core shell, with the other electrons relaxed and the nuclei held, as in the main line of an X-ray photoelectron spectrum (XPS). It counts from the clean face's vacuum level, with the substrate's own lines held where they are on the clean face, as spectra are aligned in practice. A measured spectrum counts from the sample's Fermi level, and so lies several eV lower, so it's the distances between the lines here, the substrate's included, that compare with one. A shift is this line less the other, so that a positive one is a higher binding energy. Its initial-state part is the change in the depth of the shell's Kohn–Sham level without a hole, and its final-state part is the rest, which is negative where the hole is better screened. Satellites, multiplets and vibrations are left out.", "method": "Plane-wave PAW DFT in VASP 6.6.1, in r²SCAN, HSE06 and PBEsol, all on that one structure, with a cutoff of 450 eV, real-space projectors, Gaussian smearing of 0.05 eV, the Γ point, and the Coulomb kernel cut off across the vacuum. The PAW files are Al_GW, O, H, Ta_pv, C and N_GW. Each energy is the difference of two self-consistent total energies, with and without the hole (ΔSCF). The hole is spherical and has no spin, and the rest of the core is frozen. The runs have no spin. The electron leaves the slab. Our own classical correction turns the thin slab, with a hole in every cell, into a thick solid with one hole. It treats the hole as a charge in a layered dielectric (after Komsa and Pasquarello, Phys. Rev. Lett. 110, 095505, 2013), whose permittivity is the slab's own answer to a field in r²SCAN. With a hole the bands' fillings are held, with few or no empty bands, so VASP's warnings of too few bands and of their order are expected. The energy is minimised until a step gains under 3 meV, or for at most 16 steps (twice, if those still gain over 30), in PBEsol from the ground state's orbitals, and then in each other functional from the last one's. That aims at the state which grows out of the ground state, though where the hole pulls an empty level down, electrons can drift into it. Charges are Bader's, from critic2, and count the hole's own. They're only a rough guide to a shift, since a hole makes its atom's basin swell, and the border between two atoms of one element moves easily. So a species' gain of Bader electrons overstates what the hole draws from the slab, most of all where its atom is bonded to the surface. A bond here is a distance within about 0.4 Å of the sum of two covalent radii.", "scale": "The calculation gives only differences, so each functional is made to match one measured line of each element, which no shift depends on: Ta 4f7/2 at 21.6 eV from the Fermi level in tantalum (as given by the X-Ray Data Booklet), with HSE06 made to match r²SCAN on TaCl5 gas instead; N 1s at 405.52 eV in NH3 gas (as given by Jana and Herbert, 2023); C 1s at 290.84 eV in CH4 gas (as given by Wang and Chong, 2025); Al 2p3/2 at 72.7 eV from the Fermi level in aluminium (as given by Preobrajenski et al., 2021), with HSE06 made to match r²SCAN on AlCl3 gas instead; O 1s at 539.9 eV in H2O gas (as given by Ozaki et al., 2016). ", "known_errors": "Our lab check was on OH, water and small molecules on oxides, half of them on TiO₂. r²SCAN missed 14 measured shifts between two lines of one element in one sample by 0.30 eV on average, or 11% of their mean size (HSE06 by 0.31 eV and PBEsol by 0.29 eV), and by 1.1 at most, and had the right sign in 14 of the 14 of 0.2 eV or more. It missed 4 distances between lines of unlike elements by 0.34 eV on average, or 0.16% (HSE06 by 0.26 eV and PBEsol by 0.53 eV), and by 0.5 at most. That met our own marks. It had no case like this one, with such a species on this sort of substrate, so these values' errors may be larger. A transition metal's own line in a compound is less sure: r²SCAN missed 6 measured shifts of Ti, Cr, Fe and Co between gases by 0.45 eV on average, or 18% (HSE06 by 0.30 eV). The scale of Ta and Al is set in a metallic crystal, and carries over to other materials less well. On such scales r²SCAN's binding energies of gases were off from measurements by -0.1 to +0.1 eV for Sn, -1.2 to -0.3 eV for Ti, -1.1 to -0.3 eV for Cr, +0.3 to +0.4 eV for Fe and +0.2 to +0.9 eV for Co (at most 0.3%), and no other element was tested. A distance between such a line and another element's has that error too, and shifts between like compounds should be surer. On the molecules by which we chose the PAW files, r²SCAN's shifts differed on average from those of all-electron PySCF, whose whole core relaxes, by 0.19 eV for Ta (6%; 3 molecules; 0.07 eV in the final-state part alone), 0.04 eV for N (1%; 8 molecules; 0.02 eV in the final-state part alone), 0.05 eV for C (1%; 10 molecules; 0.03 eV in the final-state part alone), 0.15 eV for Al (6%; 6 molecules; 0.09 eV in the final-state part alone) and 0.03 eV for O (2%; 8 molecules; 0.05 eV in the final-state part alone). In tests on a few insulators and semiconductors, a line moved by 0.03 eV on average and 0.16 at most with the holes twice as far apart, at the same coverage (21 holes, in PBEsol); by 0.03 eV on average and 0.10 at most with a thicker slab (9 holes, in PBEsol); by 0.01 eV on average and 0.08 at most with a finer k-mesh (15 holes, in PBEsol); by 0.03 eV on average and 0.13 at most with a cutoff of 600 eV and exact projectors (9 holes, in r²SCAN). Between our thin slabs of one compound, the distance of the substrate's own lines from each other varies by up to about 0.4 eV (0.7 in SrTiO₃). No shift of a surface species from a free molecule was checked against measurements, and such a one also has the error of the face's vacuum level. The lines are for this coverage, and include the field of the species in the other cells. In three PBEsol tests outside metals, a quarter of the coverage moved a line by 0.14 to 0.37 eV, or 14 to 27% of the species' change to the vacuum level. A line also depends on its structure: bonds 0.02 Å shorter moved one molecule's Hf 4f by 0.22 eV.", "substrate": {"about": "Its own lines are of a hole on one atom near the clean slab's middle, which is only 4 Å under its outermost atoms, moved by their initial-state shifts to the mean of that element's atoms there.", "binding_energy_eV": {"Al 2p3/2": {"r²SCAN": 77.52, "HSE06": 77.42, "PBEsol": 77.28}, "O 1s": {"r²SCAN": 534.24, "HSE06": 534.16, "PBEsol": 534.34}}, "standard_deviation_of_those_atoms'_levels_in_r²SCAN_eV": {"Al": 0.13, "O": 0.04}, "electronic_permittivity_in_the_slab's_middle_in_r²SCAN": 3.2, "change_of_the_vacuum_level_from_the_clean_face's_in_r²SCAN_eV": -0.09}, "lines": [{"line": "Ta 4f7/2", "atom": "Ta1", "which_is": "Ta in Ta(NMe2)5 (which has no bond to the surface), bonded to 5 N", "atoms_like_it_with_itself": 1, "bond_lengths_ang": {"N": [1.98, 2.03, 2.03, 2.05, 2.05]}, "height_over_the_clean_face's_outermost_heavy_atom_ang": 4.6, "binding_energy_eV": {"r²SCAN": 28.72, "HSE06": 28.68, "PBEsol": 28.2}, "shifts": [{"from": "free Ta(NMe2)5's Ta bonded to 5 N", "eV": {"r²SCAN": -0.65, "HSE06": -0.66, "PBEsol": -0.7}, "initial-state_part_in_r²SCAN_eV": -0.04, "final-state_part_in_r²SCAN_eV": -0.61}], "in_r²SCAN": {"bader_charge_without_and_with_the_hole_e": [2.55, 2.25], "species'_gain_of_bader_electrons_with_the_hole": 0.05, "correction_for_the_hole's_images_already_included_eV": 2.82}}, {"line": "N 1s", "atom": "N2", "which_is": "N in Ta(NMe2)5 (which has no bond to the surface), bonded to 2 C and Ta", "atoms_like_it_with_itself": 4, "bond_lengths_ang": {"C": [1.44, 1.45], "Ta": [2.03]}, "height_over_the_clean_face's_outermost_heavy_atom_ang": 4.1, "binding_energy_eV": {"r²SCAN": 402.0, "HSE06": 402.05, "PBEsol": 402.15}, "shifts": [{"from": "free Ta(NMe2)5's N bonded to 2 C and Ta (the mean of 4 such atoms, at 402.77 eV in r²SCAN, which lie from 402.74 to 402.81)", "eV": {"r²SCAN": -0.77, "HSE06": -0.79, "PBEsol": -0.8}, "initial-state_part_in_r²SCAN_eV": -0.1, "final-state_part_in_r²SCAN_eV": -0.67}], "in_r²SCAN": {"bader_charge_without_and_with_the_hole_e": [-1.26, -1.2], "species'_gain_of_bader_electrons_with_the_hole": 0.05, "range_of_the_like_atoms'_initial-state_shifts_from_this_one_eV": [-0.01, 0.19], "correction_for_the_hole's_images_already_included_eV": 2.8}}, {"line": "N 1s", "atom": "N3", "which_is": "N in Ta(NMe2)5 (which has no bond to the surface), bonded to 2 C and Ta", "atoms_like_it_with_itself": 1, "bond_lengths_ang": {"C": [1.45, 1.45], "Ta": [1.98]}, "height_over_the_clean_face's_outermost_heavy_atom_ang": 6.6, "binding_energy_eV": {"r²SCAN": 402.74, "HSE06": 402.79, "PBEsol": 402.84}, "shifts": [{"from": "free Ta(NMe2)5's N bonded to 2 C and Ta (the one at 403.32 eV in r²SCAN, 1.45, 1.45 and 1.98 Å from its heavy neighbours)", "eV": {"r²SCAN": -0.58, "HSE06": -0.59, "PBEsol": -0.61}, "initial-state_part_in_r²SCAN_eV": 0.0, "final-state_part_in_r²SCAN_eV": -0.58}], "in_r²SCAN": {"bader_charge_without_and_with_the_hole_e": [-1.29, -1.2], "species'_gain_of_bader_electrons_with_the_hole": 0.05, "correction_for_the_hole's_images_already_included_eV": 2.96}}, {"line": "C 1s", "atom": "C4", "which_is": "C in Ta(NMe2)5 (which has no bond to the surface), bonded to 3 H and N", "atoms_like_it_with_itself": 10, "bond_lengths_ang": {"H": [1.09, 1.1, 1.1], "N": [1.45]}, "height_over_the_clean_face's_outermost_heavy_atom_ang": 4.4, "binding_energy_eV": {"r²SCAN": 289.86, "HSE06": 289.88, "PBEsol": 289.81}, "shifts": [{"from": "free Ta(NMe2)5's C bonded to 3 H and N", "eV": {"r²SCAN": -0.73, "HSE06": -0.73, "PBEsol": -0.76}, "initial-state_part_in_r²SCAN_eV": -0.05, "final-state_part_in_r²SCAN_eV": -0.68}], "in_r²SCAN": {"bader_charge_without_and_with_the_hole_e": [0.41, -0.74], "species'_gain_of_bader_electrons_with_the_hole": 0.05, "range_of_the_like_atoms'_initial-state_shifts_from_this_one_eV": [-0.11, 0.4], "correction_for_the_hole's_images_already_included_eV": 2.81}}], "agreement_of_the_functionals": {"shifts_whose_sign_they_agree_on": 4, "shifts_whose_sign_they_disagree_on": 0, "their_mean_span": "0.04 eV, or 5% of the shifts' mean size"}, "structure": {"about": "In Å, with z along the outward normal. The atoms with lines are numbered, and the rest of the species and the slab's nearest atoms follow.", "cell_ang": [[12.576, 0.0, 0.0], [-6.288, 10.891, 0.0], [0.0, 0.0, 25.0]], "atoms": ["Ta1 0.00 0.00 0.00", "N2 -1.95 0.29 -0.50", "N3 0.01 0.00 1.98", "C4 0.67 -2.99 -0.21", "C 3.00 0.33 0.26", "N 1.94 -0.29 -0.51", "C 2.47 -0.91 -1.70", "H 3.57 1.07 -0.33", "H 2.60 0.84 1.14", "H 3.72 -0.43 0.61", "H 1.67 -1.37 -2.29", "H 3.20 -1.70 -1.45", "H 3.00 -0.19 -2.35", "C -0.67 2.99 -0.19", "N 0.29 1.95 -0.54", "C 1.28 2.52 -1.43", "H -0.16 3.81 0.34", "H -1.46 2.60 0.44", "H -1.13 3.43 -1.09", "H 2.01 1.77 -1.74", "H 1.82 3.35 -0.95", "H 0.80 2.93 -2.34", "C -1.29 -2.53 -1.42", "N -0.29 -1.95 -0.55", "H -2.01 -1.77 -1.74", "H -1.85 -3.33 -0.92", "H -0.82 -2.97 -2.31", "H 0.17 -3.81 0.33", "H 1.47 -2.60 0.41", "H 1.12 -3.43 -1.11", "C 0.25 1.17 2.80", "C -0.23 -1.18 2.79", "H 0.44 2.04 2.18", "H 1.12 1.02 3.45", "H -0.61 1.38 3.45", "H -1.09 -1.04 3.45", "H -0.42 -2.05 2.17", "H 0.64 -1.40 3.43", "C -2.49 0.93 -1.68", "C -3.00 -0.33 0.28", "H -1.70 1.39 -2.27", "H -3.02 0.21 -2.32", "H -3.23 1.71 -1.40", "H -3.71 0.42 0.64", "H -3.57 -1.06 -0.31", "H -2.59 -0.85 1.14", "H -2.10 -2.38 -3.75", "H -3.02 2.32 -3.75", "H 1.47 0.76 -3.74", "H 2.64 2.65 -3.78", "H -3.45 -0.02 -4.58", "H 0.14 3.09 -4.58", "H 1.05 -1.57 -4.58", "H 3.56 -2.04 -3.79", "H -0.95 -0.48 -3.78", "O 3.88 0.91 -4.59", "O 0.30 -2.19 -4.59", "O -4.20 -0.64 -4.59", "O -0.61 2.47 -4.59", "O 2.26 2.93 -4.62", "H -0.03 -5.14 -3.78", "O 3.16 -1.74 -4.62", "O -2.26 -2.64 -4.66", "O -1.33 -0.19 -4.61", "H 0.60 5.40 -3.74", "O -3.16 2.03 -4.65", "H -1.83 4.20 -3.78", "O 1.33 0.48 -4.64", "H -5.42 1.09 -3.78", "H 2.41 -3.93 -3.74"]}, "run_times": ["the ground state of a slab in VASP, in PBEsol and then r²SCAN and then HSE06, with its answer to a field (200 atoms): 2,066 s on 16 vCPUs (Intel Xeon).", "a core hole of a slab in VASP, in PBEsol and then r²SCAN and then HSE06, 4 runs (200 atoms): 1,304 to 2,000 s each on 16 vCPUs (AMD EPYC, Intel Xeon)."]}